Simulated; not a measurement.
{"formula": "AgBiVO5", "space_group": "C2/c", "property": "orbital make-up of the electronic states", "method": {"name": "r²SCAN, with Löwdin's projections of the states", "program": "our DFT code", "known_error": "In our tests on 61 crystals, our DFT code and VASP agreed within 0.05 eV on a centre and 1 point on a share nine times in ten, but another choice of orbitals often changes a share by 10 to 60% of itself, and typically moves a centre by 0.1 eV, or by 0.3 for an early metal's d and 0.7 for a metal's p."}, "notes": ["Our DFT code projects the states on free atoms' orbitals, made orthogonal by Löwdin's method, and our own script averages over energy, so counts and shares are approximate.", "A shell's centre is the mean energy of the middle 80% of its filled states, over all its element's atoms, and its marks are the means around their 10% and 90% points. Its count includes its share of the bonds, so a formally empty shell has one too.", "What a shell has below the lowest energy that is counted, as in the 2s bands of N, O and F, is left out, so its count can be short.", "Energies are from the Fermi level, and states are counted down to −12 eV, or −17 for Bi 6s. A shell may have gaps between its marks, so its centre is a mean and needn't be a level. Weight in a distant band can pull a mark far out, and the centre too.", "Densities of states are of both spins, and are converged to about 5%, except beside narrow peaks and in dips. Those at the Fermi level are averaged over about 0.1 eV, so beside a steep edge they take in its tail.", "The rest of the states lies in shells that aren't named, such as most elements' outer s, or in no orbital, as between the atoms. Most metals' empty p shells aren't projected on, so their neighbours' counts and shares take in part of that weight.", "These states are calculated without spin–orbit coupling, which would split Bi 6p.", "The remaining notes are on the crystal's structure and ground state.", "r²SCAN puts Cu's and Ag's filled d levels too high, so such a compound's gap is typically 0.8 to 1.5 eV too narrow, and can close."], "caution": "The crystal's structure or ground state is in some doubt; see the notes after the results.", "structure": {"cell": {"a": 7.368, "b": 9.109, "c": 7.863, "beta": 114.2}, "sites": [["Ag", "4e", 0, 0.3321, 0.25], ["Bi", "4a", 0, 0, 0], ["V", "4e", 0, 0.6707, 0.25], ["O", "4e", 0, 0.0872, 0.25], ["O", "8f", 0.1045, 0.2198, 0.6369], ["O", "8f", 0.1781, 0.4392, 0.9107]], "relaxed_in": "r²SCAN", "starting_structure": "a calculated one from the Alexandria database"}, "values": {"filled_shells": {"Ag 4d": {"electrons_per_atom": 9.9, "centre_eV": -1.71, "lower_mark_eV": -3.4, "upper_mark_eV": -0.7}, "Bi 6s": {"electrons_per_atom": 1.4, "centre_eV": -8.71, "lower_mark_eV": -10.6, "upper_mark_eV": -0.9}, "Bi 6p": {"electrons_per_atom": 1.1, "centre_eV": -5.18, "lower_mark_eV": -5.9, "upper_mark_eV": -2.7}, "V 3d": {"electrons_per_atom": 3.0, "centre_eV": -4.35, "lower_mark_eV": -5.6, "upper_mark_eV": -2.3}, "O 2p": {"electrons_per_atom": 4.9, "centre_eV": -3.43, "lower_mark_eV": -5.5, "upper_mark_eV": -1.4}}, "states_at_the_fermi_level_per_eV_per_atom": 0.057, "mean_states_per_eV_per_atom_in_ranges_from_the_fermi_level": {"−1.5 to 0 eV": 0.6, "−0.3 to 0 eV": 0.14, "0 to 0.3 eV": 0.084, "0 to 1.5 eV": 0.083}, "shares_at_the_fermi_level_percent": {"O 2p": 48, "Bi 6s": 21, "V 3d": 10, "Ag 4d": 8, "Bi 6p": 3, "the rest": 11}, "states_at_the_fermi_level_per_eV_per_atom_of_its_element": {"Ag 4d": 0.036, "Bi 6s": 0.094, "Bi 6p": 0.016, "V 3d": 0.046, "O 2p": 0.044}}, "ground_state": {"method": "r²SCAN", "program": "our DFT code", "energy_above_hull_meV_per_atom": 88, "magnetic_order": "none"}, "notes_on_the_results": {"notes": ["Within 1.5 eV of the Fermi level the density of states, per eV and atom and averaged over about 0.1 eV, is highest (1.42) at −0.80 eV. It stays above half of that from −0.97 to −0.63 eV. Within 1.5 eV of the Fermi level it is lowest (0.005) at the upper end of that range.", "The remaining notes are on the crystal's structure and ground state.", "The crystal's relaxation moved far from the starting structure."]}, "run_times": {"this_property": ["Our DFT code, r²SCAN single point with density of states (16 atoms, 245 k-points, 1,296-point k-mesh for the density of states): 37 s on 16 vCPUs (AMD EPYC)."]}}